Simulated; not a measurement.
{"fragment": "O2", "formula": "O2", "covered_by": "P*, 6 in the cell, or 6.0 a nm²", "face": "Rh(111)", "about": "Part of a network of reactions for the thermal atomic layer deposition of Rh on itself. The slab was cut from the crystal at rev-vdW-DF2's lattice (a = 3.811 Å), and is 6.6 Å thick, with its lowest 50% of atoms held. In rev-vdW-DF2's tests of this slab with Cl, CO and an adatom, a finer k-mesh than the energies' moved an energy of adsorption by up to 0.01 eV (0.6%), a wider cell (where the site was the same) by 0.04 eV (2.1%), and more held layers by 0.06 eV (3.0%), where the percentages are of those energies' mean size. The clean slab has no moment in rev-vdW-DF2, but r²SCAN+rVV10 has a magnetic state that is 3 meV an atom lower, which isn't used.", "method": "Plane-wave PAW DFT in our DFT code. rev-vdW-DF2 made the structures and vibrations, from starts that learned potentials proposed, and r²SCAN+rVV10, optB88-vdW and RPBE are single points on those structures. optB88-vdW is close kin to rev-vdW-DF2, so their agreement shows little. RPBE has no dispersion, so it binds large fragments too weakly, to the slab and to each other. A star marks what is adsorbed. Energies are electronic, with no zero-point energy unless they say so. PET-MAD ran with D3 dispersion. The slab is Rh64, with its lowest 32 atoms held, in a cell of 1.01 nm² by 22.5 Å, with a dipole correction. Its k-mesh is 2×2 shifted for structures and 3×3 shifted for energies, which are extrapolated from a Gaussian smearing of 0.2 eV. Each energy had a search for lower electronic states. rev-vdW-DF2's also tested for a magnet, and the other methods have spin only where it found one. In a bond or a structure the slab's atoms are marked (s) and the layer's (l), and z is from the slab's highest atom under the layer alone. Atoms count as bonded within 1.22 times the sum of their covalent radii plus 0.1 Å, and hollows of different stacking aren't told apart. The layer serves as the surface. Its atoms stay near their places in the lowest arrangement found in which all touch the slab, and none of the slab's moves by over about 1.8 Å. Each energy is taken against that layer alone. Whatever the equation names is added to the whole layer. Whether such a layer would form, or last at a process's temperature, isn't tested here.", "the_layer_alone_in_rev-vdW-DF2": {"copies_by_their_bonds": {"P to 3 Rh": 6}}, "known_errors": ["Against 9 binding energies of H, O and small molecules on Ru, Rh and Ir, derived from measurements, the mean absolute error was 0.33 eV (29% of the mean size) in rev-vdW-DF2, 0.49 (43%) in r²SCAN+rVV10, 0.33 (29%) in optB88-vdW and 0.29 (25%) in RPBE. In rev-vdW-DF2, all of them were too strong. RPBE's error is mostly that of NH₃ and two alkanes, which it binds too weakly or not at all. In rev-vdW-DF2, 7 differences between them of over 0.2 eV (0.61 on average) were 25% off, and 100% had the right sign. So rev-vdW-DF2 missed our pass mark (0.2 eV and 25%, with differences under 50% off and 85% right in sign). Trends between faces are barely tested. No measured case had a halogen, a precursor or a large ligand, or was on Mo or a compound.", "That check is of clean faces. Among spectators only two values were checked, water's binding among O on Ru and CO's barrier to burning among O on Rh (with 0.44 of a layer, against the measured 0.5), and the mean absolute error was 0.18 eV (20% of the mean size) in rev-vdW-DF2, 0.33 (37%) in r²SCAN+rVV10, 0.18 (21%) in optB88-vdW and 0.27 (30%) in RPBE. These are too few for a pass.", "A lower arrangement may exist. A fragment that is no step's reactant has seldom had such a start.", "Of 161 random states and tops on covered faces, a search twice as long from another seed found one lower by over 0.1 eV for 29 (18%), by 1.12 eV at most, and only a higher one for 25. It found one for 1 of the 2 that had none.", "In 14 random cases with no spin in the narrower cells, VASP's r²SCAN+rVV10 gave the saddles' heights over their two ends within 0.008 eV of this program's on average (1.0% of their mean size), and 0.04 eV at worst."], "search": "The learned potential PET-MAD relaxed 40 starts, and then 16 changes to the lowest. The starts brought the free molecule down onto the layer, and as that could bond its centre to the surface, 24 more were docked. Another learned potential relaxed the lowest again, with more starts. DFT relaxed 3 of the proposed structures.", "run_times": ["a search for a fragment's layers with the learned potential PET-MAD (88 atoms): 3,416 s on 16 vCPUs (AMD EPYC).", "anneals by molecular dynamics, and relaxations with a learned potential, and not DFT (70 atoms): 91 s on one shared H100.", "relaxations with a learned potential, and not DFT, 2 runs (70 to 72 atoms): 1 to 5 s each on one shared H100.", "rev-vdW-DF2 relaxation of a slab in our DFT code, 7 runs (70 to 72 atoms): 37 to 355 s each on 16 vCPUs (AMD EPYC, Intel Xeon).", "rev-vdW-DF2 single point on a slab in our DFT code, with a search for lower electronic states, 2 runs (70 atoms): 17 to 203 s each on 16 vCPUs (AMD EPYC).", "a search for a fragment's poses with the learned potential PET-MAD (72 atoms): 358 s on 16 vCPUs (AMD EPYC).", "r²SCAN+rVV10 single point on a slab in our DFT code, with a search for lower electronic states (70 atoms): 108 s on 16 vCPUs (AMD EPYC).", "optB88-vdW single point on a slab in our DFT code, with a search for lower electronic states (70 atoms): 39 s on 16 vCPUs (AMD EPYC).", "RPBE single point on a slab in our DFT code, with a search for lower electronic states (70 atoms): 30 s on 16 vCPUs (AMD EPYC)."]}